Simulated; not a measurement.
{"formula": "Y2AlSi", "space_group": "Amm2", "property": "electric field gradients and quadrupole couplings", "method": {"name": "r²SCAN", "program": "dft", "known_error": "In our tests on 74 crystals, none a known magnet or with a U, 83 quadrupole couplings lay typically 10% from the measured ones, but small ones can be far off, and in four salts with nearly degenerate d orbitals Fe's Mössbauer splittings were mostly 1.6 to 3 times too large."}, "notes": ["The gradients are for atoms at rest. Vzz is the tensor's principal value of largest size. A coupling is the size of eQVzz/h, for the isotope's tabulated quadrupole moment Q (Stone, IAEA, INDC(NDS)-0833, 2021). A site's number counts its element's sites in the structure's order.", "The gradients are those of the magnetic state, whose order, uneven filling of the orbitals or slight distortion can give a site a gradient or an asymmetry that the structure's symmetry forbids. Where it makes a site's atoms differ, the largest is given. An NQR line leaves out the hyperfine field of that order, which would split it."], "caution": "Some of these results are doubtful; see the notes after them.", "values": {"sites": {"Y1": {"Vzz_1e21_V_per_m2": -2.47, "asymmetry": 0.29}, "Y2": {"Vzz_1e21_V_per_m2": -3.18, "asymmetry": 0.31}, "Al": {"Vzz_1e21_V_per_m2": 1.28, "asymmetry": 0.47, "Vzz_axis": "along a", "isotope": "27Al", "quadrupole_coupling_size_MHz": 4.54, "highest_NQR_line_MHz": 1.31}, "Si": {"Vzz_1e21_V_per_m2": -1.02, "asymmetry": 0.0}}}, "structure": {"cell": {"a": 3.987, "b": 4.327, "c": 10.883}, "sites": [["Y", "2a", 0, 0, 0], ["Y", "2b", 0.5, 0, 0.2839], ["Al", "2a", 0, 0, 0.7117], ["Si", "2b", 0.5, 0, 0.5677]], "relaxed_in": "r²SCAN", "starting_structure": "a calculated one from the Open Quantum Materials Database"}, "ground_state": {"method": "r²SCAN", "program": "dft", "energy_above_hull_meV_per_atom": 0, "magnetic_order": "antiferromagnetic"}, "notes_on_the_results": {"notes": ["By Löwdin's projections, Al's p orbital along the axis of Vzz holds 0.69 electrons, and the two across it 0.89 each on average. These counts move charge from anions to cations, so they compare only between sites with like neighbours, and to about 0.03 electron. In our tests an imbalance of under 0.2 electron followed the gradient poorly.", "At Y1, Y2 and Si, a coarser mesh of k-points may change the gradient by up to a quarter, or by 0.04 × 10²¹ V/m² where it is small.", "The remaining notes are on the crystal's structure and ground state.", "Only some starts reach its moments, and DFT often gives such a metal moments that the real one lacks, so this one's may not be real."]}, "run_times": {"this_property": ["r²SCAN single point with electric field gradients, 2 runs (8 atoms, spin-polarised): 32 s (1,040 k-points) and 55 s (2,100 k-points) on 16 vCPUs (AMD EPYC).", "r²SCAN single point (8 atoms, 1,152 k-points, spin-polarised): 42 s on 16 vCPUs (AMD EPYC).", "Together these used 34 vCPU-minutes."]}}